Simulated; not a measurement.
{"formula": "BaMnMoO6", "space_group": "P312", "property": "orbital make-up of the electronic states", "method": {"name": "r²SCAN+U (U = 1.7 eV on Mn and 2.7 eV on Mo), with Löwdin's projections of the states", "program": "our DFT code", "known_error": "In our tests on eleven compounds of Cr to Ni, VASP's U, which acts on other orbitals than our DFT code's, gave the d states 1 to 9 points more of the valence edge, in one made the lowest empty state another band's, and moved the d states' centre up by up to 0.4 eV and the anion's p down by up to 0.6 in the five where those were compared, while another choice of orbitals often changes a share by 10 to 60% of itself."}, "notes": ["Our DFT code projects the states on free atoms' orbitals, made orthogonal by Löwdin's method, and our own script averages over energy, so counts and shares are approximate.", "A shell's centre is the mean energy of the middle 80% of its filled states, over all its element's atoms, and its marks are the means around their 10% and 90% points. Its count includes its share of the bonds, so a formally empty shell has one too.", "What a shell has below the lowest energy that is counted, as in the 2s bands of N, O and F, is left out, so its count can be short.", "Energies are from the valence-band top, and states are counted down to −12 eV, or −17 for Ba 5p. A shell may have gaps between its marks, so its centre is a mean and needn't be a level. Weight in a distant band can pull a mark far out, and the centre too.", "The U lowers the filled states of the shell that it acts on and raises the empty ones, so these figures depend on its size.", "The shares of the highest filled and the lowest empty state are means over any states that are degenerate with them. Those within 0.3 eV can differ, since a flatter band nearby can outweigh that state.", "The rest of the states lies in shells that aren't named, such as most elements' outer s, or in no orbital, as between the atoms. Most metals' empty p shells aren't projected on, so their neighbours' counts and shares take in part of that weight.", "The empty d shell of Ba is projected on for the shares, and not for the counts.", "The d shell of Ba is wide enough to take in part of the neighbours' states, so its weight in the filled states can be too high.", "These states are calculated without spin–orbit coupling, which would split Ba 5p.", "The remaining notes are on the crystal's structure and ground state.", "In our tests on oxides, the gap in r²SCAN with a U missed measured ones by 0.5 eV on average, and was about as often too wide as too narrow.", "r²SCAN+U can choose the wrong magnetic order, or give one to a crystal that really has none."], "caution": "The crystal's structure or ground state is in some doubt; see the notes after the results.", "structure": {"cell": {"a": 5.116, "c": 5.709}, "sites": [["Ba", "1a", 0, 0, 0], ["Mn", "1d", "1/3", "2/3", 0.5], ["Mo", "1f", "2/3", "1/3", 0.5], ["O", "6l", 0.002, 0.3957, 0.311]], "relaxed_in": "r²SCAN+U (U = 1.7 eV on Mn and 2.7 eV on Mo)", "starting_structure": "a calculated one from the Alexandria database"}, "values": {"filled_shells": {"Ba 5p": {"electrons_per_atom": 5.9, "centre_eV": -10.2, "lower_mark_eV": -10.3, "upper_mark_eV": -9.1}, "Mn 3d": {"electrons_per_atom": 4.8, "centre_eV": -3.6, "lower_mark_eV": -5.3, "upper_mark_eV": -0.9}, "Mo 4d": {"electrons_per_atom": 3.2, "centre_eV": -4.26, "lower_mark_eV": -5.2, "upper_mark_eV": -1.9}, "O 2p": {"electrons_per_atom": 4.9, "centre_eV": -2.38, "lower_mark_eV": -4.9, "upper_mark_eV": -0.7}}, "shares_within_0.3_eV_of_the_valence_band_top_percent": {"O 2p": 80, "Mn 3d": 16, "Ba 5d": 1, "Mo 4d": 1, "the rest": 2}, "shares_within_0.3_eV_of_the_conduction_band_bottom_percent": {"O 2p": 34, "Mo 4d": 31, "Mn 3d": 27, "Ba 5d": 2, "the rest": 5}, "shares_of_the_highest_filled_state_percent": {"O 2p": 75, "Mn 3d": 22, "the rest": 2}, "shares_of_the_lowest_empty_state_percent": {"O 2p": 35, "Mn 3d": 33, "Mo 4d": 24, "Ba 5d": 3, "the rest": 5}, "other_spins_edge_below_the_valence_band_top_eV": 0.17, "other_spins_edge_above_the_conduction_band_bottom_eV": 0.47, "top_and_bottom_have_opposite_spins": false}, "ground_state": {"method": "r²SCAN+U", "program": "our DFT code", "energy_above_hull_meV_per_atom": 80, "magnetic_order": "ferromagnetic", "kind_of_order_is_decided_in_this_method": false}, "notes_on_the_results": {"notes": ["The highest energy at which Ba 5p holds most of the states is −10.01 eV, and the next band begins 4.20 eV above that.", "The remaining notes are on the crystal's structure and ground state.", "The magnetic order is undecided, since the lowest states are too close to rank with confidence.", "The gap depends on the order: in r²SCAN+U and on the same k-points, another state, with opposed spins and no net moment, has a gap that is 0.08 eV wider."]}, "run_times": {"this_property": ["Our DFT code, r²SCAN+U single point with density of states, 2 runs (9 atoms, 180 k-points, 1,690-point k-mesh for the density of states, spin-polarised): 28 to 29 s each on 16 vCPUs (AMD EPYC).", "Of these, the runs added for the analysis of the shells (methods run: r²SCAN+U) used 7.7 vCPU-minutes.", "Of these, the runs added for the analysis of the band edges (methods run: r²SCAN+U) used 7.5 vCPU-minutes.", "A calculation may also rest on runs that weren't added for it."]}}